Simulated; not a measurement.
{"formula": "Rb3Mn2SnF9", "space_group": "P-3m1", "property": "orbital make-up of the electronic states", "method": {"name": "r²SCAN+U (U = 1.7 eV on Mn), with Löwdin's projections of the states", "program": "our DFT code", "known_error": "In our tests on eleven compounds of Cr to Ni, VASP's U, which acts on other orbitals than our DFT code's, gave the d states 1 to 9 points more of the valence edge, in one made the lowest empty state another band's, and moved the d states' centre up by up to 0.4 eV and the anion's p down by up to 0.6 in the five where those were compared, while another choice of orbitals often changes a share by 10 to 60% of itself."}, "notes": ["Our DFT code projects the states on free atoms' orbitals, made orthogonal by Löwdin's method, and our own script averages over energy, so counts and shares are approximate.", "A shell's centre is the mean energy of the middle 80% of its filled states, over all its element's atoms, and its marks are the means around their 10% and 90% points. Its count includes its share of the bonds, so a formally empty shell has one too.", "What a shell has below the lowest energy that is counted, as in the 2s bands of N, O and F, is left out, so its count can be short.", "Energies are from the valence-band top, and states are counted down to −12 eV, or −17 for Rb 4p and Sn 5s. A shell may have gaps between its marks, so its centre is a mean and needn't be a level. Weight in a distant band can pull a mark far out, and the centre too.", "The U lowers the filled states of the shell that it acts on and raises the empty ones, so these figures depend on its size.", "The shares of the highest filled and the lowest empty state are means over any states that are degenerate with them. Those within 0.3 eV can differ, since a flatter band nearby can outweigh that state.", "These states are calculated without spin–orbit coupling, which would split Rb 4p and Sn 5p.", "The remaining notes are on the crystal's structure and ground state.", "In our tests on five chlorides and bromides, the gap in r²SCAN with a U was up to 1.5 eV too narrow. We have tested no fluoride, whose gap may be several eV too narrow.", "r²SCAN+U can choose the wrong magnetic order, or give one to a crystal that really has none."], "caution": "Some of these results are doubtful; see the notes after them.", "structure": {"cell": {"a": 6.176, "c": 7.66}, "sites": [["Rb", "1a", 0, 0, 0], ["Rb", "2d", "1/3", "2/3", 0.3249], ["Mn", "2d", "1/3", "2/3", 0.8473], ["Sn", "1b", 0, 0, 0.5], ["F", "3e", 0.5, 0, 0], ["F", "6i", 0.1749, 0.8251, 0.6844]], "relaxed_in": "r²SCAN+U (U = 1.7 eV on Mn)", "starting_structure": "a calculated one from the Alexandria database"}, "values": {"filled_shells": {"Rb 4p": {"electrons_per_atom": 6.0, "centre_eV": -10.52, "lower_mark_eV": -10.6, "upper_mark_eV": -10.4}, "Mn 3d": {"electrons_per_atom": 5.1, "centre_eV": -2.32, "lower_mark_eV": -5.5, "upper_mark_eV": -0.7}, "Sn 5s": {"electrons_per_atom": 1.8, "centre_eV": -3.89, "lower_mark_eV": -7.9, "upper_mark_eV": -0.1}, "Sn 5p": {"electrons_per_atom": 0.7, "centre_eV": -5.67, "lower_mark_eV": -7.6, "upper_mark_eV": -3.2}, "F 2p": {"electrons_per_atom": 5.7, "centre_eV": -4.64, "lower_mark_eV": -6.0, "upper_mark_eV": -3.5}}, "shares_within_0.3_eV_of_the_valence_band_top_percent": {"F 2p": 37, "Mn 3d": 32, "Sn 5s": 26, "Sn 5p": 1, "the rest": 4}, "shares_within_0.3_eV_of_the_conduction_band_bottom_percent": {"Sn 5p": 47, "F 2p": 7, "Mn 3d": 4, "Sn 5s": 2, "the rest": 40}, "shares_of_the_highest_filled_state_percent": {"F 2p": 39, "Mn 3d": 30, "Sn 5s": 27, "Sn 5p": 1, "the rest": 3}, "shares_of_the_lowest_empty_state_percent": {"Sn 5p": 38, "F 2p": 4, "Mn 3d": 1, "the rest": 57}}, "ground_state": {"method": "r²SCAN+U", "program": "our DFT code", "energy_above_hull_meV_per_atom": 61, "magnetic_order": "antiferromagnetic"}, "notes_on_the_results": {"notes": ["The highest energy at which Rb 4p holds most of the states is −10.26 eV, and the next band begins 2.25 eV above that.", "The rest of the states lies in shells that aren't named, such as most elements' outer s, or in no orbital, as between the atoms. At the conduction-band bottom it is so large that the named shells are a poor description. Most metals' empty p shells aren't projected on, so their neighbours' counts and shares take in part of that weight.", "The remaining notes are on the crystal's structure and ground state.", "In rougher runs, whose k-points may differ, another magnetic order lies only 0.8 meV per Mn above the one that is given, and has a gap in r²SCAN+U that is about 0.5 eV narrower."]}, "run_times": {"this_property": ["Our DFT code, r²SCAN+U single point with density of states (15 atoms, 100 k-points, 968-point k-mesh for the density of states, spin-polarised): 72 s on 16 vCPUs (Intel Xeon)."]}}